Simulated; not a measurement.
{"formula": "AgInTe2", "space_group": "P-4m2", "property": "Seebeck coefficient against doping and temperature", "of": {"carriers": "electrons"}, "method": {"name": "Boltzmann equation at a constant relaxation time, on HSE06's bands with spin–orbit coupling, as our own script fitted them to its levels and r²SCAN's", "program": "The DFT code and BoltzTraP2 26.3.1", "known_error": "In our tests on five undoped semimetals at 300 K, it had the wrong sign in two, and missed the measured coefficients by 8 to 79 μV/K, while it gave another, Fe₂VAl, a false gap of about 1 eV. In later tests with the DFT code on ScAs and WSi₂, whose bands overlap by over 1 eV, it had the right signs, and missed their small coefficients by up to 7 μV/K. In our tests on 16 doped crystals with gaps under 1 eV in r²SCAN, it missed 66 measured coefficients by 20 μV/K in the median, and nine in ten by under 70."}, "notes": ["BoltzTraP2 interpolated the bands from 149 k-points that symmetry leaves distinct, and misses further points near the edges by about 1 meV.", "Each mass is that of one parabolic band with as many electrons and the same conductivity or Seebeck coefficient. Those are of the electrons alone, and count the undoped crystal's own among them.", "The values without an axis are for grains of all orientations side by side.", "While one sign of carrier conducts, the coefficient depends on how the relaxation time changes with energy, and not on its length. The second set of values has scattering in proportion to the density of states, which in doped crystals missed measurements by more, nearly always falling short, and sometimes had the wrong sign.", "Doping only moves the Fermi level in the static crystal's bands, which is crude at 10²¹ per cm³. Phonon drag and polarons are left out, and whether the crystal can be so doped or so heated isn't calculated.", "The remaining notes are on the crystal's structure and ground state.", "The ground state's two gaps alone don't show whether spin–orbit coupling has inverted the bands.", "r²SCAN+rVV10 puts Cu's and Ag's filled d levels too high, so such a compound's gap is typically 0.6 to 1.1 eV too narrow, and can close.", "With spin–orbit coupling a gap in r²SCAN+rVV10 is usually too narrow, unless the bands are inverted, so it needn't be nearer the real one than the gap without."], "caution": "Some of these results are doubtful; see the notes after them.", "structure": {"cell": {"a": 4.518, "c": 6.544}, "sites": [["Ag", "1a", 0, 0, 0], ["In", "1c", 0.5, 0.5, 0.5], ["Te", "2g", 0, 0.5, 0.2431]], "relaxed_in": "r²SCAN+rVV10", "starting_structure": "a calculated one from the Alexandria database"}, "values": {"net_doping_per_cm3": [1e+18, 1e+19, 1e+20, 1e+21], "seebeck_coefficient_microvolt_per_K": {"300 K": [-164, -56, -48, null], "600 K": [-263, -128, -90, null], "900 K": [-270, -203, -127, null]}, "seebeck_coefficient_with_scattering_by_density_of_states_microvolt_per_K": {"300 K": [-108, -11, -7, null], "600 K": [-184, -34, 8, null], "900 K": [-216, -75, 9, null]}, "seebeck_coefficient_by_axis_microvolt_per_K": {"a": {"300 K": [-163, -55, -49, null], "600 K": [-262, -128, -92, null], "900 K": [-270, -205, -130, null]}, "c": {"300 K": [-164, -56, -45, null], "600 K": [-263, -127, -85, null], "900 K": [-268, -200, -120, null]}}, "conductivity_over_relaxation_time_1e18_per_ohm_m_s": {"300 K": [0.35, 2.5, 14, null], "600 K": [0.29, 2.2, 13, null], "900 K": [0.34, 1.9, 13, null]}, "conductivity_over_relaxation_time_by_axis_1e18_per_ohm_m_s": {"a": {"300 K": [0.36, 2.5, 14, null], "600 K": [0.3, 2.3, 14, null], "900 K": [0.35, 2.0, 13, null]}, "c": {"300 K": [0.33, 2.4, 13, null], "600 K": [0.28, 2.2, 12, null], "900 K": [0.32, 1.8, 12, null]}}, "undoped_seebeck_coefficient_microvolt_per_K": {"300 K": -537, "600 K": -282, "900 K": -196}, "undoped_seebeck_coefficient_with_scattering_by_density_of_states_microvolt_per_K": {"300 K": -760, "600 K": -387, "900 K": -258}, "undoped_seebeck_coefficient_by_axis_microvolt_per_K": {"a": {"300 K": -518, "600 K": -280, "900 K": -196}, "c": {"300 K": -582, "600 K": -288, "900 K": -196}}, "undoped_conductivity_over_relaxation_time_1e18_per_ohm_m_s": {"300 K": 0.00011, "600 K": 0.027, "900 K": 0.22}, "undoped_conductivity_over_relaxation_time_by_axis_1e18_per_ohm_m_s": {"a": {"300 K": 0.00011, "600 K": 0.028, "900 K": 0.22}, "c": {"300 K": 9.9e-05, "600 K": 0.025, "900 K": 0.21}}, "undoped_carriers_of_each_sign_per_cm3": {"300 K": 240000000000000.0, "600 K": 7.5e+16, "900 K": 7.7e+17}, "fermi_level_above_the_conduction_band_bottom_eV": {"300 K": [0.04, 0.19, 0.43, null], "600 K": [-0.01, 0.16, 0.41, null], "900 K": [-0.07, 0.11, 0.38, null]}, "conductivity_mass_in_electron_masses": {"300 K": [0.081, 0.11, 0.21, null], "600 K": [0.097, 0.13, 0.21, null], "900 K": [0.12, 0.15, 0.22, null]}, "seebeck_mass_in_electron_masses": {"300 K": [0.069, 0.087, 0.35, null], "600 K": [0.082, 0.11, 0.34, null], "900 K": [0.12, 0.15, 0.35, null]}, "highest_power_factor_over_relaxation_time_1e10_W_per_m_K2_s": {"300 K": 3.1, "600 K": 11, "900 K": 23}, "doping_at_that_power_factor_per_cm3": {"300 K": 1e+20, "600 K": 2e+20, "900 K": 2e+20}, "seebeck_coefficient_at_that_power_factor_microvolt_per_K": {"300 K": -46, "600 K": -74, "900 K": -102}, "with_a_coefficient_of_at_least_100_microvolt_per_K": {"highest_power_factor_over_relaxation_time_1e10_W_per_m_K2_s": {"300 K": 0.95, "600 K": 9.3}, "doping_at_that_power_factor_per_cm3": {"300 K": 1e+18, "600 K": 6e+19}, "seebeck_coefficient_at_that_power_factor_microvolt_per_K": {"300 K": -138, "600 K": -100}}, "gap_of_these_bands_eV": 0.45}, "ground_state": {"method": "r²SCAN+rVV10", "program": "dft", "energy_above_hull_meV_per_atom": 10, "magnetic_order": "none"}, "notes_on_the_results": {"notes": ["The bands are r²SCAN's, corrected by a fit to HSE06's own levels at 42 k-points. Near the edges the fit misses a point that is left out of it by about 5 meV, on average.", "The bands have a gap of 0.45 eV, against a gap of 0.10 eV in r²SCAN with spin–orbit coupling.", "Within 0.3 eV of their bottom, the conduction bands have minima at Γ (one valley).", "The undoped crystal's own electrons and holes change the coefficient by 10 μV/K or more up to 10¹⁸ per cm³ at 900 K, and the second set's often at heavier doping and lower temperature too. Those values hang on the gap, and on giving electrons and holes the same relaxation time.", "The undoped values hang on the gap, and the coefficient above all on the assumption that electrons and holes have the same relaxation time. At 300 and 600 K they hold only for a perfect crystal, since a real one's defects can outnumber so few carriers.", "A null Seebeck coefficient at one doping is where the Fermi level would lie over 0.5 eV beyond the gap, which wasn't calculated.", "The highest power factor is sought among the dopings of 10¹⁷ to 10²¹ per cm³ that give the coefficient the carriers' own sign, and leave the Fermi level within 0.5 eV of the gap. At 600 and 900 K it is still rising at one of those limits. At 300 and 600 K its coefficient is under 100 μV/K in size, so the carriers' own conduction of heat would leave a poor thermoelectric.", "The remaining notes are on the crystal's structure and ground state.", "The crystal lies 10 meV per atom above another structure of this formula, a measured one (COD 1509412) in space group I-42d."]}, "run_times": {"this_property": ["r²SCAN single point, 2 runs (4 atoms): 6 s (64 k-points) and 8 s (256 k-points) on 4 vCPUs (AMD EPYC).", "r²SCAN single point with band energies, 3 runs (4 atoms, 245 k-points): from 7 s (bands at 13 k-points) to 16 s (bands at 108 k-points) on 4 vCPUs (Intel Xeon), summing to 31 s.", "r²SCAN+SOC single point with band energies, 5 runs (4 atoms, 150 k-points): from 16 s (bands at 3 k-points) to 35 s (bands at 49 k-points) on 4 vCPUs (AMD EPYC), summing to 2.2 min.", "r²SCAN+SOC single point with band energies (4 atoms, 150 k-points, bands at 87 k-points): 14 s on 16 vCPUs (AMD EPYC).", "Gaussian-process model of a hybrid's correction to the bands, 3 runs: 1 s each on 4 vCPUs (AMD EPYC), summing to 3 s.", "HSE06+SOC single point with band energies, 2 runs (4 atoms, 75 k-points, light settings): 67 s (bands at 18 k-points) and 70 s (bands at 12 k-points) on 16 vCPUs (AMD EPYC).", "BoltzTraP2, band interpolation and Boltzmann transport (4 atoms, 8 bands, 149 irreducible k-points): 8 s on 4 vCPUs (AMD EPYC).", "BoltzTraP2, band interpolation and search for valleys (4 atoms, 8 bands, 149 irreducible k-points): 9 s on 4 vCPUs (AMD EPYC).", "Together these used 53 vCPU-minutes."]}}